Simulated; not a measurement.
{"formula": "C14H12CaN2O10", "space_group": "P-1", "property": "electric field gradients and quadrupole couplings", "method": {"name": "r²SCAN+rVV10", "program": "dft", "known_error": "In our tests on 74 crystals, 83 quadrupole couplings of various elements lay typically 10% from the measured ones, and within 25% four times in five, though small ones can be far off."}, "notes": ["The gradients are for atoms at rest. Vzz is the tensor's principal value of largest size. A coupling is the size of eQVzz/h, for the isotope's tabulated quadrupole moment Q (Stone, IAEA, INDC(NDS)-0833, 2021). A site's number counts its element's sites in the structure's order.", "Our tests had no ²H, and no ¹⁴N in a molecule. Where water or a CH₃, NH₃ or NH₄ group turns, a measured coupling is an average, and can be far smaller.", "The remaining notes are on the crystal's structure and ground state.", "The gap in r²SCAN+rVV10 is typically 20 to 30% too narrow, by our tests."], "caution": "Some of these results are doubtful; see the notes after them.", "structure": {"cell": {"a": 7.627, "b": 10.001, "c": 10.998, "alpha": 82.48, "beta": 83.14, "gamma": 90.43}, "sites": [["Ca", "2i", 0.2419, 0.4767, 0.041], ["C", "2i", -0.0019, 0.198, 0.5816], ["C", "2i", 0.0255, 0.2455, 0.6913], ["C", "2i", 0.0691, 0.2671, 0.4678], ["C", "2i", 0.125, 0.3635, 0.6894], ["C", "2i", 0.1588, 0.406, 0.8109], ["C", "2i", 0.1688, 0.3845, 0.464], ["C", "2i", 0.1948, 0.4307, 0.5745], ["C", "2i", 0.384, 0.7201, 0.8977], ["C", "2i", 0.3824, 0.9763, 0.8407], ["C", "2i", 0.3982, 0.0428, 0.373], ["C", "2i", 0.4259, 0.0922, 0.7581], ["C", "2i", 0.4445, 0.8497, 0.819], ["C", "2i", 0.4434, 0.1575, 0.2893], ["C", "2i", 0.4641, 0.9179, 0.3501], ["O", "2i", 0.0321, 0.4485, 0.8775], ["O", "2i", 0.1017, 0.2681, 0.1413], ["O", "2i", 0.1776, 0.0874, 0.96], ["O", "2i", 0.2215, 0.6993, 0.9293], ["O", "2i", 0.2792, 0.6154, 0.6605], ["O", "2i", 0.3095, 0.3876, 0.8448], ["O", "2i", 0.3091, 0.9177, 0.0506], ["O", "2i", 0.3372, 0.5812, 0.2037], ["O", "2i", 0.3758, 0.6044, 0.4689], ["O", "2i", 0.4979, 0.6343, 0.9242], ["N", "2i", 0.2813, 0.9936, 0.9586], ["N", "2i", 0.2911, 0.5587, 0.5677], ["H", "2i", 0.0234, 0.7273, 0.8723], ["H", "2i", 0.0275, 0.8102, 0.2202], ["H", "2i", 0.0465, 0.2317, 0.3818], ["H", "2i", 0.0798, 0.8939, 0.4144], ["H", "2i", 0.1434, 0.1912, 0.1017], ["H", "2i", 0.2239, 0.4423, 0.3773], ["H", "2i", 0.2846, 0.6599, 0.2332], ["H", "2i", 0.313, 0.0515, 0.4577], ["H", "2i", 0.3793, 0.1886, 0.782], ["H", "2i", 0.3961, 0.2554, 0.3079], ["H", "2i", 0.4293, 0.8281, 0.4153], ["H", "2i", 0.4654, 0.5942, 0.1998]], "relaxed_in": "r²SCAN+rVV10", "starting_structure": "a measured one from the Crystallography Open Database"}, "values": {"sites": {"Ca": {"Vzz_1e21_V_per_m2": -1.18, "asymmetry": 0.2, "isotope": "43Ca", "quadrupole_coupling_size_MHz": 1.17, "highest_NQR_line_MHz": 0.249}, "C1": {"Vzz_1e21_V_per_m2": 3.52, "asymmetry": 0.08}, "C2": {"Vzz_1e21_V_per_m2": 2.84, "asymmetry": 0.22}, "C3": {"Vzz_1e21_V_per_m2": 3.14, "asymmetry": 0.1}, "C4": {"Vzz_1e21_V_per_m2": 2.9, "asymmetry": 0.25}, "C5": {"Vzz_1e21_V_per_m2": 3.63, "asymmetry": 0.13}, "C6": {"Vzz_1e21_V_per_m2": 3.53, "asymmetry": 0.32}, "C7": {"Vzz_1e21_V_per_m2": -2.82, "asymmetry": 0.81}, "C8": {"Vzz_1e21_V_per_m2": 3.58, "asymmetry": 0.17}, "C9": {"Vzz_1e21_V_per_m2": -2.92, "asymmetry": 0.82}, "C10": {"Vzz_1e21_V_per_m2": 3.38, "asymmetry": 0.1}, "C11": {"Vzz_1e21_V_per_m2": 3.37, "asymmetry": 0.33}, "C12": {"Vzz_1e21_V_per_m2": 2.66, "asymmetry": 0.36}, "C13": {"Vzz_1e21_V_per_m2": 3.18, "asymmetry": 0.18}, "C14": {"Vzz_1e21_V_per_m2": 3.23, "asymmetry": 0.11}, "O1": {"Vzz_1e21_V_per_m2": -11.8, "asymmetry": 0.66, "isotope": "17O", "quadrupole_coupling_size_MHz": 7.28, "highest_NQR_line_MHz": 2.04}, "O2": {"Vzz_1e21_V_per_m2": -13.3, "asymmetry": 0.85, "isotope": "17O", "quadrupole_coupling_size_MHz": 8.22, "highest_NQR_line_MHz": 2.23}, "O3": {"Vzz_1e21_V_per_m2": -21.6, "asymmetry": 0.73, "isotope": "17O", "quadrupole_coupling_size_MHz": 13.4, "highest_NQR_line_MHz": 3.69}, "O4": {"Vzz_1e21_V_per_m2": -11.8, "asymmetry": 0.66, "isotope": "17O", "quadrupole_coupling_size_MHz": 7.3, "highest_NQR_line_MHz": 2.04}, "O5": {"Vzz_1e21_V_per_m2": -22.2, "asymmetry": 0.63, "isotope": "17O", "quadrupole_coupling_size_MHz": 13.7, "highest_NQR_line_MHz": 3.86}, "O6": {"Vzz_1e21_V_per_m2": -11.4, "asymmetry": 0.73, "isotope": "17O", "quadrupole_coupling_size_MHz": 7.05, "highest_NQR_line_MHz": 1.95}, "O7": {"Vzz_1e21_V_per_m2": -22.2, "asymmetry": 0.63, "isotope": "17O", "quadrupole_coupling_size_MHz": 13.7, "highest_NQR_line_MHz": 3.86}, "O8": {"Vzz_1e21_V_per_m2": -14.9, "asymmetry": 0.81, "isotope": "17O", "quadrupole_coupling_size_MHz": 9.22, "highest_NQR_line_MHz": 2.52}, "O9": {"Vzz_1e21_V_per_m2": -22.1, "asymmetry": 0.69, "isotope": "17O", "quadrupole_coupling_size_MHz": 13.6, "highest_NQR_line_MHz": 3.8}, "O10": {"Vzz_1e21_V_per_m2": -12.1, "asymmetry": 0.67, "isotope": "17O", "quadrupole_coupling_size_MHz": 7.46, "highest_NQR_line_MHz": 2.09}, "N1": {"Vzz_1e21_V_per_m2": -2.5, "asymmetry": 0.2, "Vzz_axis": "at 61° to its shortest bond (to O)", "isotope": "14N", "quadrupole_coupling_size_MHz": 1.24, "highest_NQR_line_MHz": 0.99}, "N2": {"Vzz_1e21_V_per_m2": -2.39, "asymmetry": 0.08, "Vzz_axis": "at 61° to its shortest bond (to O)", "isotope": "14N", "quadrupole_coupling_size_MHz": 1.18, "highest_NQR_line_MHz": 0.909}, "H1": {"Vzz_1e21_V_per_m2": 3.3, "asymmetry": 0.12, "isotope": "2H", "quadrupole_coupling_size_MHz": 0.228, "highest_NQR_line_MHz": 0.178}, "H2": {"Vzz_1e21_V_per_m2": 2.76, "asymmetry": 0.07, "isotope": "2H", "quadrupole_coupling_size_MHz": 0.191, "highest_NQR_line_MHz": 0.146}, "H3": {"Vzz_1e21_V_per_m2": 2.77, "asymmetry": 0.06, "isotope": "2H", "quadrupole_coupling_size_MHz": 0.192, "highest_NQR_line_MHz": 0.146}, "H4": {"Vzz_1e21_V_per_m2": 2.87, "asymmetry": 0.05, "isotope": "2H", "quadrupole_coupling_size_MHz": 0.199, "highest_NQR_line_MHz": 0.151}, "H5": {"Vzz_1e21_V_per_m2": 4.0, "asymmetry": 0.1, "isotope": "2H", "quadrupole_coupling_size_MHz": 0.276, "highest_NQR_line_MHz": 0.214}, "H6": {"Vzz_1e21_V_per_m2": 2.67, "asymmetry": 0.04, "isotope": "2H", "quadrupole_coupling_size_MHz": 0.185, "highest_NQR_line_MHz": 0.14}, "H7": {"Vzz_1e21_V_per_m2": 4.44, "asymmetry": 0.11, "isotope": "2H", "quadrupole_coupling_size_MHz": 0.307, "highest_NQR_line_MHz": 0.239}, "H8": {"Vzz_1e21_V_per_m2": 2.86, "asymmetry": 0.05, "isotope": "2H", "quadrupole_coupling_size_MHz": 0.198, "highest_NQR_line_MHz": 0.151}, "H9": {"Vzz_1e21_V_per_m2": 2.72, "asymmetry": 0.05, "isotope": "2H", "quadrupole_coupling_size_MHz": 0.188, "highest_NQR_line_MHz": 0.143}, "H10": {"Vzz_1e21_V_per_m2": 2.89, "asymmetry": 0.07, "isotope": "2H", "quadrupole_coupling_size_MHz": 0.2, "highest_NQR_line_MHz": 0.153}, "H11": {"Vzz_1e21_V_per_m2": 2.75, "asymmetry": 0.06, "isotope": "2H", "quadrupole_coupling_size_MHz": 0.19, "highest_NQR_line_MHz": 0.145}, "H12": {"Vzz_1e21_V_per_m2": 3.38, "asymmetry": 0.15, "isotope": "2H", "quadrupole_coupling_size_MHz": 0.234, "highest_NQR_line_MHz": 0.184}}}, "ground_state": {"method": "r²SCAN+rVV10", "program": "dft", "energy_above_hull_meV_per_atom": 357, "magnetic_order": "none"}, "notes_on_the_results": {"notes": ["By Löwdin's projections, N1's p orbital along the axis of Vzz holds 1.13 electrons, and the two across it 1.05 each on average; N2's p orbital along the axis of Vzz holds 1.13 electrons, and the two across it 1.06 each on average. These counts move charge from anions to cations, so they compare only between sites with like neighbours, and to about 0.03 electron. In our tests an imbalance of under 0.2 electron followed the gradient poorly.", "Where the asymmetry is near 1, Vzz's sign and axis say little."]}, "run_times": {"this_property": ["r²SCAN+rVV10 single point with electric field gradients (78 atoms, 48 k-points): 43 s on 16 vCPUs (AMD EPYC).", "r²SCAN+rVV10 single point (78 atoms, 48 k-points): 69 s on 16 vCPUs (AMD EPYC).", "Together these used 30 vCPU-minutes."]}}